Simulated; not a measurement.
{"material": "amorphous Ti₉₂Hf₈ oxide", "family": "optical oxide films and glasses", "design": {"base": "Ti", "second": "Hf", "second_percent": 8, "third": null, "third_percent": 0, "fourth": null, "fourth_percent": 0}, "nominal_atomic_percent": {"Hf": 2.67, "O": 66.67, "Ti": 30.67}, "method": "One cell of this glass, which learned potentials quenched from the melt and DFT then relaxed. One cell's values scatter about the glass's. Springs kept the hot anions from pairing. So fast a quench leaves more disorder than a real glass has, and the composition may really crystallise or unmix. VASP then calculated the cells in r²SCAN+rVV10 at one k-point, without spin. A cell counts as relaxed if no force is over 0.15 eV/Å. A learned potential proposes how the ions follow a strain or a field, and directions in which it slides are pinned. That can leave one cell's modulus a fifth too high. The moduli are Voigt's averages, an upper bound. Neighbours are counted within 1.32 times the cation's usual distance to its three nearest anions, and their means are over the cations. The mean bond length averages each kind of bond's median. The formation energy is from the elements' crystals and molecules, whose runs had their own cutoff and k-meshes, with no correction. The electrons' responses are plain r²SCAN's. The spectrum is of independent electrons on a finer mesh, with the empty bands raised by HSE06's shift. Tauc's line is fitted where α is 30,000 to 200,000 per cm, and no gap is given where it ends well below the cells' lowest transitions. The index is at 633 nm, from ε∞ in a finite field, with that spectrum's dispersion.", "check_against_measurements": {"summary": "Against measurements on dense films and bulk glasses of oxides and oxynitrides, this method's mean error, and its root-mean-square error in a change, were: density 1% low and 5% (45 cases); Young's modulus 18% low and 21% (29 cases); index 1% high and 3% (34 cases); dielectric constant κ 3% low and 37% (76 cases); Tauc gap 13% low and 23% (31 cases, and 1 with no value). Over amorphous materials of all sorts, they were 1% high and 2% for 50 bond lengths, and 1% high and 13% for 53 coordination numbers. No formation energy or thermal conductivity was compared.", "properties": {"density": {"bar": "met", "least_change_taken_as_resolved": "12%"}, "Young's modulus": {"bar": "missed, with an error in a change of 21% (23% among films), against a bar of 11% and 64% for predicting no change", "least_change_taken_as_resolved": "26%"}, "refractive index": {"bar": "missed, with an error in a change of 4.1% among films, against a bar of 3.5% and 19% for predicting no change", "least_change_taken_as_resolved": "7%"}, "dielectric constant κ": {"bar": "missed, with an error in a change of 37% (45% among films), against a bar of 15% and 90% for predicting no change", "least_change_taken_as_resolved": "57%"}, "Tauc gap": {"bar": "missed, with an error in a change of 23%, against a bar of 9% and 39% for predicting no change", "least_change_taken_as_resolved": "26%"}, "mean bond length": {"bar": "missed, with an error in a change of 2.7% among films, against a bar of 2% and 22% for predicting no change", "least_change_taken_as_resolved": "4%"}, "mean coordination number": {"bar": "missed, with an error in a change of 13% (15% among films), against a bar of 10% and 69% for predicting no change", "least_change_taken_as_resolved": "17%"}}}, "atoms_in_the_cell": {"Hf": 2, "O": 66, "Ti": 31}, "density_g_per_cm3": 4.196, "youngs_modulus_gpa": 122.079, "mean_coordination": 5.667, "mean_bond_length_angstrom": 1.944, "formation_energy_ev_per_atom": -3.318, "static_dielectric_constant": 27.229, "refractive_index": 2.382, "tauc_gap_ev": 4.168, "bulk_modulus_gpa": 110.073, "shear_modulus_gpa": 46.413, "electronic_dielectric_constant": 5.341, "hse06_gap_between_levels_at_gamma_ev": 4.203, "failures": [], "structure_from_the_learned_potential": {"cubic_cell_side_angstrom": 10.446, "positions_angstrom": {"Hf": [[7.925, 6.611, 3.423], [7.74, 9.267, 1.401]], "O": [[4.186, 3.645, 8.459], [7.041, 0.336, 3.959], [7.428, 4.642, 3.861], [4.414, 4.875, 1.717], [1.089, 4.056, 8.389], [5.598, 2.691, 3.73], [9.188, 3.813, 7.867], [10.286, 3.932, 5.41], [9.419, 7.652, 4.436], [2.3, 6.701, 8.471], [6.142, 0.231, 1.237], [8.961, 2.734, 10.1], [6.909, 8.363, 3.126], [0.629, 3.52, 0.635], [8.388, 5.493, 9.659], [0.695, 0.841, 10.162], [8.793, 7.361, 1.529], [5.904, 8.387, 0.478], [9.434, 2.637, 2.737], [6.657, 3.137, 9.164], [4.392, 9.312, 3.121], [3.128, 6.988, 3.865], [6.535, 5.068, 7.145], [7.833, 7.481, 8.046], [0.976, 9.668, 8.057], [0.838, 1.105, 2.304], [10.063, 0.397, 4.738], [2.532, 4.304, 3.538], [8.604, 9.53, 6.787], [3.5, 7.447, 0.992], [1.045, 8.288, 10.357], [9.225, 9.643, 2.802], [5.845, 9.374, 8.22], [6.531, 6.009, 1.974], [6.852, 1.75, 7.073], [8.138, 2.32, 4.839], [5.376, 8.123, 5.712], [5.475, 5.96, 9.661], [1.413, 1.491, 6.453], [3.981, 5.798, 6.741], [9.674, 1.492, 7.356], [3.792, 0.986, 7.436], [7.519, 6.757, 5.49], [0.85, 7.912, 2.585], [3.096, 2.388, 1.603], [0.395, 8.76, 5.858], [8.595, 8.85, 9.952], [3.521, 9.479, 9.1], [3.066, 1.568, 4.232], [7.762, 0.662, 9.249], [5.152, 1.187, 9.739], [8.455, 0.873, 1.347], [1.967, 9.669, 3.683], [4.899, 2.772, 6.13], [5.022, 5.378, 4.465], [10.186, 7.12, 7.706], [2.824, 4.922, 10.082], [1.576, 6.287, 5.781], [3.069, 10.159, 1.031], [9.675, 5.401, 3.045], [2.403, 3.798, 6.316], [6.632, 3.155, 1.402], [0.134, 6.025, 10.255], [1.686, 5.786, 1.641], [2.984, 8.723, 6.528], [5.194, 0.178, 5.56]], "Ti": [[6.31, 1.785, 5.128], [3.012, 5.385, 4.859], [4.392, 9.643, 7.06], [8.96, 7.73, 6.318], [8.776, 0.963, 3.499], [10.053, 4.232, 9.635], [7.606, 9.421, 8.366], [5.169, 2.216, 8.054], [10.258, 1.856, 0.912], [9.229, 7.187, 9.343], [5.253, 6.645, 0.851], [0.159, 9.106, 3.931], [2.561, 0.9, 2.573], [3.185, 2.094, 5.892], [10.439, 6.494, 1.818], [9.078, 3.79, 4.045], [4.683, 9.948, 0.055], [6.766, 4.989, 8.861], [6.885, 1.724, 0.373], [2.848, 8.268, 2.754], [0.203, 0.085, 6.637], [2.9, 4.838, 8.057], [5.724, 9.286, 4.273], [8.227, 2.21, 8.236], [1.582, 7.608, 6.934], [0.397, 3.126, 6.878], [2.725, 4.142, 1.612], [2.145, 6.602, 10.362], [5.627, 6.212, 5.942], [5.873, 4.178, 2.751], [1.73, 9.817, 9.764]]}}, "structure_relaxed_by_dft": {"cubic_cell_side_angstrom": 10.466, "positions_angstrom": {"Hf": [[7.909, 6.612, 3.435], [7.755, 9.272, 1.411]], "O": [[4.357, 3.751, 8.492], [7.071, 0.33, 3.991], [7.44, 4.631, 3.851], [4.424, 4.883, 1.728], [1.139, 4.034, 8.428], [5.627, 2.702, 3.751], [9.281, 3.813, 7.853], [10.375, 3.857, 5.382], [9.379, 7.71, 4.437], [2.261, 6.697, 8.492], [6.179, 0.227, 1.233], [8.996, 2.743, 10.084], [6.918, 8.392, 3.144], [0.605, 3.553, 0.63], [8.293, 5.442, 9.613], [0.719, 0.862, 10.186], [8.787, 7.378, 1.584], [5.909, 8.407, 0.516], [9.412, 2.652, 2.735], [6.714, 3.082, 9.175], [4.389, 9.279, 3.142], [3.111, 6.999, 3.899], [6.545, 5.063, 7.181], [7.766, 7.521, 7.992], [0.957, 9.656, 8.087], [0.815, 1.152, 2.319], [10.065, 0.391, 4.753], [2.537, 4.332, 3.547], [8.636, 9.556, 6.792], [3.496, 7.461, 1.023], [1.179, 8.359, 10.465], [9.257, 9.67, 2.787], [5.878, 9.458, 8.244], [6.527, 6.022, 1.988], [6.881, 1.737, 7.096], [8.157, 2.331, 4.862], [5.4, 8.157, 5.752], [5.434, 6.056, 9.687], [1.452, 1.447, 6.439], [3.998, 5.824, 6.795], [9.734, 1.497, 7.349], [3.81, 1.001, 7.476], [7.523, 6.737, 5.497], [0.823, 7.865, 2.648], [3.072, 2.426, 1.594], [0.415, 8.766, 5.849], [8.57, 8.794, 9.965], [3.551, 9.498, 9.112], [3.085, 1.582, 4.205], [7.842, 0.665, 9.256], [5.199, 1.197, 9.757], [8.491, 0.868, 1.333], [1.94, 9.709, 3.609], [4.927, 2.762, 6.152], [5.022, 5.405, 4.509], [10.141, 7.113, 7.675], [2.854, 4.958, 10.1], [1.596, 6.268, 5.833], [3.127, 10.24, 1.017], [9.677, 5.42, 3.084], [2.453, 3.767, 6.363], [6.637, 3.154, 1.384], [0.071, 6.08, 10.233], [1.659, 5.804, 1.602], [2.983, 8.732, 6.571], [5.171, 0.187, 5.564]], "Ti": [[6.339, 1.777, 5.144], [3.03, 5.393, 4.883], [4.402, 9.659, 7.092], [8.946, 7.753, 6.293], [8.801, 0.961, 3.502], [10.097, 4.253, 9.643], [7.642, 9.479, 8.377], [5.207, 2.216, 8.054], [10.269, 1.857, 0.901], [9.078, 7.118, 9.263], [5.236, 6.678, 0.881], [0.146, 9.126, 3.93], [2.551, 0.93, 2.556], [3.214, 2.071, 5.886], [10.41, 6.49, 1.83], [9.094, 3.784, 4.062], [4.724, 9.986, 0.062], [6.604, 4.929, 8.905], [6.923, 1.72, 0.346], [2.833, 8.264, 2.763], [0.22, 0.073, 6.642], [2.933, 4.847, 8.125], [5.728, 9.301, 4.296], [8.297, 2.239, 8.233], [1.564, 7.617, 6.954], [0.458, 3.112, 6.881], [2.724, 4.182, 1.623], [2.115, 6.647, 10.385], [5.635, 6.232, 5.991], [5.898, 4.173, 2.741], [1.774, 9.865, 9.76]]}}, "run_times": ["melt and quench on the learned potential PET-MAD-S 1.6 (with VASP's single points, to correct its pressure), 6 runs (99 to 102 atoms): 7,616 to 8,201 s each on 4 vCPUs (AMD EPYC).", "r²SCAN+rVV10 relaxation in VASP, 6 runs (99 to 102 atoms): 406 to 2,231 s each on 16 vCPUs (AMD EPYC).", "r²SCAN response to a field in VASP, 4 runs (99 to 102 atoms): 1,002 to 2,560 s each on 16 vCPUs (AMD EPYC, Intel Xeon).", "r²SCAN+rVV10 force constants in VASP, 4 runs (99 to 102 atoms): 682 to 906 s each on 16 vCPUs (AMD EPYC, Intel Xeon).", "r²SCAN+rVV10 elastic constants in VASP, 6 runs (99 to 102 atoms): 936 to 3,111 s each on 16 vCPUs (AMD EPYC, Intel Xeon).", "HSE06 levels in VASP, 4 runs (99 to 102 atoms): 179 to 318 s each on 16 vCPUs (AMD EPYC, Intel Xeon).", "r²SCAN optical spectrum in VASP, 4 runs (99 to 102 atoms): 873 to 1,108 s each on 16 vCPUs (AMD EPYC)."]}